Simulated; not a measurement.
{"formula": "Sr2MgCrN4", "space_group": "Pmmn", "property": "elastic stiffness", "method": {"name": "r²SCAN, from the stresses under strains of about 1% with the atoms relaxed, at 0 K", "program": "dft", "known_error": "In our tests of r²SCAN on semiconductors and insulators without moments, the bulk modulus was typically 6% from the measured one (167 crystals), and the shear modulus 4%, mostly too high (57)."}, "notes": ["The constants are the independent ones, in Voigt's notation, with x along a and y in the plane of a and b.", "The remaining notes are on the crystal's structure and ground state.", "The gap in r²SCAN is typically 20 to 30% too narrow, by our tests."], "structure": {"origin_choice": 2, "cell": {"a": 5.724, "b": 6.939, "c": 6.045}, "sites": [["Sr", "4e", 0.25, 0.0023, 0.2391], ["Mg", "2a", 0.25, 0.25, 0.7896], ["Cr", "2b", 0.25, 0.75, 0.8058], ["N", "4e", 0.25, 0.5346, 0.6554], ["N", "4f", 0.5119, 0.25, 0.0185]], "relaxed_in": "r²SCAN", "starting_structure": "a calculated one from the Alexandria database"}, "values": {"bulk_modulus_GPa": null, "shear_modulus_GPa": null, "young_modulus_GPa": null, "poisson_ratio": null, "elastically_stable": false, "elastic_constants_GPa": {"C11": 197, "C12": 45.1, "C13": 50.5, "C22": 174, "C23": 80.0, "C33": 191, "C44": -47.6, "C55": 41.7, "C66": 66.8}, "density_g_per_cm3": 4.25}, "ground_state": {"method": "r²SCAN", "program": "dft", "energy_above_hull_meV_per_atom": 49, "magnetic_order": "none"}, "notes_on_the_results": {"notes": ["The crystal is mechanically unstable, and has no moduli: the strain ε₄ lowers its energy."]}, "run_times": {"this_property": ["r²SCAN relaxation in a fixed cell for the elastic constants, 7 runs (16 atoms, 96 k-points): from 10 s (3 steps) to 18 s (6 steps) on 16 vCPUs (AMD EPYC), summing to 1.8 min."]}}